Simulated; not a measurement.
{"formula": "Ba4YbRu3O12", "space_group": "Cm", "property": "refractive index and optical absorption", "method": {"name": "r²SCAN by independent particles, moved to HSE06's gap, without excitons, local fields, phonons or spin–orbit coupling", "program": "dft"}, "notes": ["The remaining notes are on the crystal's structure and ground state.", "The crystal's structure is within 0.1 Å of space group C2/m.", "r²SCAN binds trivalent Yb too weakly, by about 0.6 eV for each Yb atom beyond its usual error, and divalent YbCl₂ by 0.4, in our tests against measurement. It also puts Yb's filled 4f levels too high, which narrows the gap of a compound of divalent Yb or closes it.", "Beside the open 4f shell of trivalent Ce, Eu or Yb, the gap in r²SCAN usually opens at the 4f levels, and was 4 to 8 times too narrow in our tests on five oxides.", "The magnetic orders were compared without spin–orbit coupling, which is strong on Ru, and can change which is lowest.", "r²SCAN can choose the wrong magnetic order, or give one to a crystal that really has none."], "caution": "Some of these results are doubtful; see the notes after them.", "structure": {"cell": {"a": 10.154, "b": 5.889, "c": 10.242, "beta": 109.96}, "sites": [["Ba", "2a", 0, 0, 0], ["Ba", "2a", 0.1534, 0, 0.4643], ["Ba", "2a", 0.4137, 0, 0.2434], ["Ba", "2a", 0.567, 0, 0.7117], ["Yb", "2a", 0.2835, 0, 0.8555], ["Ru", "2a", 0.6986, 0, 0.0936], ["Ru", "2a", 0.7832, 0, 0.3539], ["Ru", "2a", 0.8682, 0, 0.6173], ["O", "2a", 0.0603, 0, 0.7343], ["O", "2a", 0.5062, 0, 0.9759], ["O", "2a", 0.6691, 0, 0.4764], ["O", "2a", 0.9002, 0, 0.2337], ["O", "4b", 0.1606, 0.2664, 0.2227], ["O", "4b", 0.2483, 0.262, 0.9901], ["O", "4b", 0.3186, 0.2631, 0.721], ["O", "4b", 0.4033, 0.2661, 0.4875]], "relaxed_in": "r²SCAN", "starting_structure": "a guess, made by putting other elements into another crystal's structure, and relaxing or resizing it with learned potentials"}, "values": {"refractive_index_at_589_nm": null, "onset_of_direct_absorption_at_1_per_μm_eV": null}, "ground_state": {"method": "r²SCAN", "program": "dft", "energy_above_hull_meV_per_atom": 0, "magnetic_order": "antiferromagnetic"}, "notes_on_the_results": {"notes": ["The unshifted direct gap is under 0.15 eV. The dipoles grow as one over that gap, and a shift doesn't shrink them, so the absorption near the edge can be far too high. So none of the figures in these notes is given as a value.", "Optical spectrum by independent particles, in the DFT code with r²SCAN, without excitons, local fields, phonons or spin–orbit coupling. Every transition is moved up by 1.55 eV, which makes the least direct gap 1.61 eV, as in HSE06. The band gap in HSE06 is 1.48 eV, and without phonons nothing is absorbed between the two.", "The transition across r²SCAN's least direct gap is forbidden or nearly so: its Kane energy 2|p|²/m is under 0.01 eV. No transition at that point up to 3.0 eV higher has a mean Kane energy of 1 eV. But absorption is strong just above that gap, from transitions at other k-points, so this one doesn't describe the edge, which is given no Kane energy.", "Averaged over polarisations, absorption reaches 1 per μm (10⁴ cm⁻¹) at 1.61 eV, which is 0.13 eV above the band gap of 1.48 eV, and 10 per μm at 1.61 eV. At 589 nm (2.10 eV) it is 25 per μm.", "Up to 9 eV, the mean ε₂, smoothed by 0.1 eV, has 7 peaks, of which the lowest in energy and the most prominent are 4.4 at 2.1 eV, 6.4 at 3.0 eV, 6.1 at 3.3 eV and 5.9 at 7.4 eV.", "With the ions held, the mean permittivity is 7.17 in the static limit, for a long-wave index of 2.68 and a birefringence of 0.617. At 589 nm the mean refractive index is 2.76 (1.71 along b, 2.36 nearly perpendicular to the bc plane and 3.88 at 9° from c), with a birefringence of 2.174. That photon's energy lies above the direct gap, so the index there is the real part of a complex one, and can change fast with the wavelength. The mean index doesn't rise from 656 nm to 486, where it is 2.77 and 2.55, so it has no Abbe number.", "Sunlight (AM1.5G) offers 29.7 mA/cm² above the band gap of 1.48 eV, of which a film 500 nm thick on a mirror, with no reflection at its front, absorbs 24.5 by direct transitions. With only the radiative loss of a perfect absorber with that gap, the film's efficiency would be 26.6%.", "The shift exceeds the gap that it corrects, so the strength of the absorption near the edge is uncertain. In a magnet one shift for all transitions is crude, and those within an ion's own shell, which colour many such crystals, are missing. r²SCAN misplaces the f levels of Yb, so the transitions from or to them are unreliable.", "HSE06 can hold up moments and open a false gap in a compound of a 4d or 5d metal that is really a metal, as many ruthenates and molybdates are.", "The remaining notes are on the crystal's structure and ground state.", "The crystal's relaxation began in space group R-3m with 20 atoms in the primitive cell, and didn't keep that symmetry.", "The ground state's band edges weren't searched for again with spin–orbit coupling, so its gap with that may be too wide."], "on_the_method": {"known_error": "Our tests don't cover a spectrum that fails its checks."}}, "run_times": {"this_property": ["HSE06 single point with band energies (40 atoms, 12 k-points, bands at 4 k-points, spin-polarised): 62 min on 32 vCPUs (Intel Xeon).", "r²SCAN single point with independent-particle optics, with its SCF unconverged (40 atoms, 196 k-points, 202 empty bands, spin-polarised): 63 min on 16 vCPUs (Intel Xeon).", "r²SCAN single point with independent-particle optics, 2 runs (40 atoms, 196 k-points, spin-polarised): 45 min (1 k-point for the optics, 126 empty bands) and 4.0 h (202 empty bands, k·p interpolation between the k-points) on 16 vCPUs (Intel Xeon).", "Together these used 127 vCPU-hours."]}}